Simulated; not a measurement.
{"formula": "NiCrO(PO4)", "space_group": "C2/c", "property": "lattice thermal conductivity", "of": {"temperature_K": 600}, "method": {"name": "the phonons' Boltzmann equation with three-phonon, four-phonon and isotope scattering but none by spins, and wave-like tunnelling between branches, on forces from r²SCAN+U", "program": "The DFT code, phono3py 4.13 and FourPhonon 1.3, with our own scripts for the force constants", "known_error": "In our test of r²SCAN near 300 K on 44 crystals that are bonded in three dimensions, it lay typically 13% above single crystals' measured values and 50% above polycrystals', and one in ten was off by a factor of 2. None of those was a metal or a magnet, or held hydrogen."}, "notes": ["The crystal is taken as perfectly ordered, and any mixing of its elements on one kind of site, as in a solid solution, would usually lower the conductivity, and greatly if their masses differ widely.", "The conductivity is a mean over directions, for the perfect lattice as it is at 0 K, whether or not that survives to this temperature.", "The force constants were fitted to the forces in 86 randomly displaced supercells, with Born charges found by perturbation theory with PBEsol+U, on the crystal as relaxed in that, with a U of 2.8 eV on Cr and 6.2 eV on Ni.", "The forces are those of the ferrimagnetic state that was calculated, at 0 K. Heat that the spins carry is left out, and so is their scattering of phonons. That scattering would lower the lattice's part, above all where the spins are disordered. In our test at 300 K, MnF₂, MnO and MnTe, and NiO and Fe₂O₃ with a U, came out at 0.7 to 1.4 times their measured conductivities, but Cr₂O₃ at 3.4 times.", "The strongest bonds set the cubic forces' share, which says little of a loosely held atom.", "The carriers' medians are weighted by the heat that each mode carries, and that of the free path needn't be the product of the other two. These medians follow whichever modes still carry the heat, so more scattering can raise them.", "Branches are counted from the lowest at each wavevector.", "The phonons' mesh has 350 wavevectors, and a listed mode's share of the heat is that of all its equivalent wavevectors together. The modes nearest Γ also stand for the longer waves that the mesh misses, so their shares, and those of the lowest frequencies, depend on the mesh. The four-phonon rates are sampled at random, so the lifetime and share of a mode that is scattered mostly that way can be far off.", "Tunnelling between branches is in the conductivity, and is left out of the shares of the heat and of the medians.", "An element's sites are numbered in the order in which the structure lists them.", "The heat capacity and the diffusivity too are the vibrations' alone.", "Wavevectors q are in the reciprocal axes of the conventional cell.", "The remaining notes are on the crystal's structure and ground state.", "In our tests on oxides, the gap in r²SCAN with a U missed measured ones by 0.5 eV on average, and was about as often too wide as too narrow.", "r²SCAN+U can choose the wrong magnetic order, or give one to a crystal that really has none."], "caution": "The crystal's structure or ground state is in some doubt; see the notes after the results.", "values": {"conductivity_W_per_m_K": 6.2, "conductivity_by_axis_W_per_m_K": {"a": 7.1, "b": 6.9, "c": 5.3}, "principal_conductivities_W_per_m_K": [4.7, 6.9, 7.1], "isotopically_pure_conductivity_W_per_m_K": 6.3, "conductivity_in_100_nm_grains_W_per_m_K": 4.8, "conductivity_by_axis_within_one_100_nm_grain_W_per_m_K": {"a": 5.7, "b": 5.3, "c": 4.1}, "frequency_below_which_heat_is_carried_in_100_nm_grains_cm-1": {"50%": 116, "90%": 295}, "percent_of_heat_by_the_lowest_three_branches_in_100_nm_grains": 61, "lattice_thermal_diffusivity_mm2_per_s": 1.8, "isochoric_heat_capacity_MJ_per_m3_K": 3.4, "heat_carriers": {"median_free_path_nm": 17, "median_speed_km_per_s": 4.0, "median_lifetime_ps": 4.5, "percent_of_heat_capacity_that_carries_half_the_heat": 0.85}, "frequency_below_which_heat_is_carried_cm-1": {"50%": 94, "90%": 261}, "percent_of_heat_by_frequency_cm-1": {"0 to 50": 16, "50 to 100": 38, "100 to 150": 19, "150 to 200": 11, "200 to 250": 5, "250 to 300": 3, "300 to 350": 2, "350 to 400": 1, "over 400": 4}, "percent_of_heat_by_branch": {"1": 22, "2": 34, "3": 14, "4": 3, "5": 3, "6": 3, "7 to 48": 20}, "modes_that_carry_the_most_heat": [{"branch": 2, "at": "q = (0, 1/5, 0)", "equivalent_wavevectors": 2, "frequency_cm-1": 44, "speed_km_per_s": 4.9, "lifetime_ps": 50, "percent_of_heat": 5.7}, {"branch": 2, "at": "q = (1/5, 0, −1/7)", "equivalent_wavevectors": 2, "frequency_cm-1": 44, "speed_km_per_s": 4.8, "lifetime_ps": 32, "percent_of_heat": 3.5}, {"branch": 3, "at": "q = (0, 0, 1/7)", "equivalent_wavevectors": 2, "frequency_cm-1": 58, "speed_km_per_s": 7.1, "lifetime_ps": 15, "percent_of_heat": 3.0}, {"branch": 2, "at": "q = (1/5, 0, 0)", "equivalent_wavevectors": 2, "frequency_cm-1": 52, "speed_km_per_s": 4.9, "lifetime_ps": 24, "percent_of_heat": 2.6}, {"branch": 2, "at": "q = (0, 1/5, 1/7)", "equivalent_wavevectors": 4, "frequency_cm-1": 60, "speed_km_per_s": 4.9, "lifetime_ps": 14, "percent_of_heat": 2.6}, {"branch": 2, "at": "q = (0, 0, 1/7)", "equivalent_wavevectors": 2, "frequency_cm-1": 40, "speed_km_per_s": 5.0, "lifetime_ps": 22, "percent_of_heat": 2.2}, {"branch": 1, "at": "q = (0, 1/5, 1/7)", "equivalent_wavevectors": 4, "frequency_cm-1": 51, "speed_km_per_s": 4.2, "lifetime_ps": 14, "percent_of_heat": 1.8}, {"branch": 1, "at": "q = (0, 1/5, 0)", "equivalent_wavevectors": 2, "frequency_cm-1": 43, "speed_km_per_s": 4.8, "lifetime_ps": 15, "percent_of_heat": 1.7}], "heat_capacity_weighted_anharmonic_linewidth_percent_of_frequency": 2.7, "cubic_forces_at_classical_thermal_displacements_percent_of_harmonic": 19, "four_phonon_percent_of_heat_carrying_phonons_scattering": 16, "tunnelling_percent_of_conductivity": 11}, "structure": {"cell": {"a": 7.515, "b": 7.532, "c": 7.095, "beta": 121.72}, "sites": [["Ni", "4a", 0, 0, 0], ["Cr", "4c", 0.25, 0.25, 0], ["P", "4e", 0, 0.3778, 0.25], ["O", "4e", 0, 0.8623, 0.25], ["O", "8f", 0.0672, 0.2552, 0.1259], ["O", "8f", 0.1874, 0.4977, 0.4005]], "relaxed_in": "r²SCAN+U (U = 2.4 eV on Ni and 1 eV on Cr)", "starting_structure": "a calculated one from the Materials Project"}, "ground_state": {"method": "r²SCAN+U", "program": "dft", "energy_above_hull_meV_per_atom": 0, "magnetic_order": "ferrimagnetic"}, "notes_on_the_results": {"notes": ["The direction of the lowest principal value lies 1° from the normal to a and b.", "The conductivity would be 19% higher without four-phonon scattering, and unchanged in the relaxation-time approximation.", "Our own correction for the longest sound waves, which phono3py's mesh samples poorly, gives 14% of the conductivity.", "The grains' walls are taken to scatter every phonon. The conductivity in grains includes 0.71 W/(m K) of tunnelling, which was calculated again with the walls' scattering added to the modes' widths. The values by axis within one grain include tunnelling.", "Tunnelling isn't calculated again for the mean values without four-phonon scattering and with one isotope of each element, but is held at 0.71 W/(m K).", "By the fitted force constants, the lowest optical mode at Γ is 125 cm⁻¹, with 95% of its kinetic energy on O (48% on O3 and 46% on O2); and the lowest mode of the waves that double the cell, at q = (1/2, 1/2, 0), is 100 cm⁻¹, with 58% of its kinetic energy on O (33% on O3 and 24% on O2) and 32% on Ni. A mode can be low because its atoms are heavy, so these shares needn't show which atom is held most loosely.", "A separate calculation of its harmonic spectrum, by frozen waves, found no imaginary mode at its own wavevectors.", "The remaining notes are on the crystal's structure and ground state.", "In rougher runs, whose k-points may differ, another magnetic order lies only 1.0 meV per Ni or Cr atom above the one that is given, and has a gap in r²SCAN+U that is about 0.5 eV wider."]}, "run_times": {"this_property": ["Drawing of randomly displaced supercells: 3 s on 4 vCPUs (AMD EPYC).", "r²SCAN+U single point, 86 runs (spin-polarised): from 10 s (48 atoms, 9 k-points) to 61 s (80 atoms, 12 k-points) on 16 vCPUs (AMD EPYC), summing to 35 min.", "r²SCAN+U single point, 4 runs (48 atoms, 4 k-points, spin-polarised): 24 to 34 s each on 4 vCPUs (AMD EPYC), summing to 1.9 min.", "PBEsol+U single point (16 atoms, 60 k-points, spin-polarised): 14 s on 4 vCPUs (AMD EPYC).", "PBEsol+U single point (16 atoms, 243 k-points, spin-polarised): 12 s on 16 vCPUs (AMD EPYC).", "PBEsol+U relaxation (16 atoms, 60 k-points, spin-polarised, 5 steps): 12 s on 16 vCPUs (AMD EPYC).", "PBEsol+U single point with band energies, 2 runs (16 atoms, 243 k-points, spin-polarised): 9 s (bands at 5 k-points) and 15 s (bands at 127 k-points) on 16 vCPUs (AMD EPYC).", "PBEsol+U DFPT permittivity and Born charges with their ground state (16 atoms, 100 k-points, further k-points of its own for the field's response, spin-polarised): 35 s on 16 vCPUs (AMD EPYC).", "phono3py and FourPhonon, phonon Boltzmann transport with three-phonon scattering and randomly sampled four-phonon processes, after a fit of force constants to given forces (16 atoms, 350 three-phonon q-points): 5.8 min on 16 vCPUs (AMD EPYC).", "Together these used 11 vCPU-hours."]}}